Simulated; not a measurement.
{"formula": "La4Ti9Si4O30", "space_group": "C2/m", "property": "relaxed structure and formation energy", "method": {"name": "r²SCAN+U (U = 1.4 eV on Ti)", "program": "dft", "known_error": "On oxides and halides with a U in our tests, it missed measured formation enthalpies by 0.03 eV per atom and volumes by 1% on average. Its competing phases and elements may have used any of our builds. Put on one zero, their energies agreed within 0.13 meV per atom in nine of ten, but about one magnetic run in fifty ended in another state."}, "notes": ["A learned potential took the relaxation's first steps, and DFT finished it. No distortion of lower symmetry was looked for, except any that an order of spins or orbitals brings, so the crystal may be unstable against one.", "The hull is built from a list of measured and predicted phases of these elements, in the same method. Most of those were relaxed by a learned potential and then loosely by DFT, which in a few left the potential's cell as it was.", "The energies of the metals with a U, and of O₂, F₂ and Cl₂, each have a shift that is fitted to measured formation enthalpies.", "The states at the Fermi level are averaged over about 0.1 eV.", "A label such as La1 counts that element's sites, in the structure's order.", "The formation energy is relative to double hcp La, Ti's fitted energy, diamond Si and O₂'s fitted energy.", "Our list of phases has no other structure of this formula, so none was compared.", "r²SCAN+U can choose the wrong magnetic order, or give one to a crystal that really has none.", "A U can give moments to a compound with one d electron that really has none, as it does the metal SrVO₃, and VO₂, whose ions really pair."], "caution": "Some of these results are doubtful; see the notes after them.", "values": {"formation_energy_eV_per_atom": -3.425, "energy_above_hull_meV_per_atom": 0, "band_gap_eV": 0.0, "states_at_fermi_level_per_eV_per_atom": 0.04, "unenhanced_sommerfeld_coefficient_mJ_per_K2_per_mol_of_atoms": 0.1, "density_g_per_cm3": 4.72, "volume_Å3_per_atom": 11.81, "magnetic_order": "ferromagnetic", "kind_of_order_is_decided_in_this_method": false, "net_moment_μB_per_formula_unit": 4.0, "dimensions_of_bonding": 3, "is_polar": false, "nearest_neighbours_Å": {"Si–O": 1.59, "Ti–O": 1.83, "La–O": 2.48}, "neighbours": {"La1": "8 O at 2.48 to 2.65 Å [2 more O at 3.18 Å]", "La2": "10 O (8 at 2.49 to 2.71 and 2 at 3.06 Å)", "Ti1": "6 O (2 at 1.95 and 4 at 2.15 Å) [TiO₆ octahedron, angles 81 to 99°]", "Ti2 and Ti4": "6 O at 1.84 to 2.25 Å [TiO₆ octahedron, uneven bonds, angles 79 to 101°]", "Ti3": "6 O (5 at 1.83 to 2.00 and 1 at 2.29 Å) [TiO₆ octahedron, uneven bonds, angles 79 to 97°]", "Si1 and Si2": "4 O at 1.59 to 1.64 Å [SiO₄ tetrahedron, angles 103 to 115°]", "O1, O3 and O10": "3 Ti at 1.83 to 2.03 Å", "O2": "1 Si at 1.61 Å, 1 Ti at 1.95 Å (Si–O–Ti 148°) and 2 La at 3.06 Å", "O4": "2 Si at 1.62 and 1.63 Å (179° apart)", "O5 and O7": "3 Ti (2 at 1.96 and 1 at 2.25 to 2.29 Å, the nearest two 87° apart) and 1 La at 2.54 to 2.65 Å", "O6": "1 Si at 1.59 Å and 2 La at 2.51 and 2.52 Å", "O8 and O11": "1 Si at 1.62 to 1.64 Å, 1 Ti at 2.13 to 2.15 Å (Si–O–Ti 126 to 137°) and 2 La at 2.55 to 2.71 Å", "O9": "2 Ti at 2.00 and 2.02 Å (93° apart) and 2 La at 2.48 and 2.49 Å"}, "shortest_distances_of_other_pairs_Å": {"Ti–Ti": 2.7, "Si–Si": 3.24, "La–Ti": 3.25, "La–Si": 3.29, "Ti–Si": 3.36, "La–La": 3.84}, "lowest_mixture_of_other_formulas": [{"formula": "La4Ti5Si4O22", "space_group": "P-1", "share_of_atoms": 0.745, "formation_energy_eV_per_atom": -3.458, "structure_is_from": "the Materials Project"}, {"formula": "TiO2", "space_group": "I4_1/amd", "share_of_atoms": 0.255, "formation_energy_eV_per_atom": -3.301, "structure_is_from": "the Materials Project"}], "energy_above_that_mixture_meV_per_atom": -7}, "structure": {"cell": {"a": 13.598, "b": 5.757, "c": 14.246, "beta": 95.38}, "sites": [["La", "4i", 0.2003, 0, 0.1853], ["La", "4i", 0.4833, 0, 0.1895], ["Ti", "2a", 0, 0, 0], ["Ti", "4i", 0.0967, 0, 0.3831], ["Ti", "4i", 0.3686, 0, 0.6181], ["Ti", "8j", 0.1361, 0.2652, 0.6101], ["Si", "4i", 0.1513, 0, 0.821], ["Si", "4i", 0.3511, 0, 0.9645], ["O", "4i", 0.039, 0, 0.6185], ["O", "4i", 0.0549, 0, 0.878], ["O", "4i", 0.2338, 0, 0.616], ["O", "4i", 0.2506, 0, 0.8929], ["O", "4i", 0.2599, 0, 0.3674], ["O", "4i", 0.333, 0, 0.0734], ["O", "4i", 0.4625, 0, 0.3648], ["O", "8j", 0.0901, 0.2689, 0.0677], ["O", "8j", 0.1047, 0.2512, 0.2849], ["O", "8j", 0.1213, 0.2533, 0.4744], ["O", "8j", 0.1533, 0.2378, 0.7599]], "relaxed_in": "r²SCAN+U (U = 1.4 eV on Ti)", "before_relaxation": {"source": "a calculated one from the Materials Project", "space_group": "C2/m", "cell": {"a": 13.709, "b": 5.785, "c": 14.349, "beta": 95.47}, "sites": [["La", "4i", 0.2009, 0, 0.1863], ["La", "4i", 0.4833, 0, 0.1914], ["Ti", "2a", 0, 0, 0], ["Ti", "4i", 0.0964, 0, 0.3821], ["Ti", "4i", 0.3688, 0, 0.6181], ["Ti", "8j", 0.1361, 0.2641, 0.6095], ["Si", "4i", 0.1526, 0, 0.8222], ["Si", "4i", 0.3529, 0, 0.9655], ["O", "4i", 0.0388, 0, 0.6192], ["O", "4i", 0.0576, 0, 0.8819], ["O", "4i", 0.2342, 0, 0.6169], ["O", "4i", 0.2533, 0, 0.8924], ["O", "4i", 0.2611, 0, 0.3669], ["O", "4i", 0.3336, 0, 0.0743], ["O", "4i", 0.4618, 0, 0.3651], ["O", "8j", 0.0886, 0.2665, 0.0667], ["O", "8j", 0.1045, 0.2505, 0.2838], ["O", "8j", 0.1216, 0.2519, 0.4753], ["O", "8j", 0.1528, 0.2385, 0.7608]]}}, "notes_on_the_results": {"notes": ["Another state ties with parallel spins, which are shown by convention.", "Through its 8 O, La1 shares faces with 1 La and 1 Ti, edges with 2 La and 3 Ti, and corners with 2 Ti and 5 Si. Through its 10 O, La2 shares faces with 1 La and 1 Ti, edges with 2 La, 4 Ti and 3 Si, and corners with 2 La, 2 Ti and 1 Si. Through its 6 O, Ti1 shares edges with 6 La, and corners with 6 Si. Through their 6 O, Ti2 and Ti3 each share a face with 1 La, edges with 2 Ti, and corners with 2 La and 6 Ti (Ti–O–Ti 130 to 133°). Through its 6 O, Ti4 shares edges with 2 La and 2 Ti, and corners with 6 Ti (Ti–O–Ti 130 to 133°) and 1 Si. Through its 4 O, Si1 shares edges with 2 La, and corners with 2 La, 3 Ti and 1 Si (Si–O–Si 179°). Through its 4 O, Si2 shares an edge with 1 La, and corners with 4 La, 2 Ti and 1 Si (Si–O–Si 179°).", "The TiO₂ in the mixture lies 8 meV per atom below its usual form, which is in space group P4_2/mnm (COD 9001681).", "The relaxed crystal is itself among the listed phases, one from the Materials Project, and the Materials Project or the COD lists a sample in its space group.", "The magnetic order is undecided, since the lowest states are too close to rank with confidence.", "Occupations of the d shells' natural orbitals, out of 1 for each spin, with U = 1.4 eV on Ti: Ti1, majority 0.98, 0.24, 0.17, 0.11, 0.10 and minority 0.21, 0.17, 0.09, 0.08, 0.06; Ti2, majority 0.38, 0.28, 0.27, 0.17, 0.16 and minority 0.27, 0.26, 0.15 × 2, 0.11; Ti3, majority 0.33, 0.28, 0.27, 0.18, 0.16 and minority 0.28, 0.27, 0.16, 0.15, 0.12; Ti4, majority 0.57, 0.26 × 2, 0.14 × 2 and minority 0.26, 0.24, 0.13 × 2, 0.11.", "The electrons with a U may settle in several states, and this is the lowest that a search found in this cell.", "Its Fermi level lies about 1.3 eV above a gap of about 1.8 eV, with 4 electrons between them for every 47 atoms.", "The crystal comes out as a metal with its U, which suits insulators: a U favours moments, and an order of charges or orbitals that would open a gap can be missed."]}, "run_times": {"relaxation_and_ground_state": ["The learned potential PET-MAD, first guess at the structure, which DFT may not use (47 atoms): 19 s on 4 vCPUs (AMD EPYC).", "r²SCAN+U single point, 34 runs: from 13 s (47 atoms, 12 k-points, spin-polarised, light settings) to 4.3 min (47 atoms, 180 k-points, spin-polarised) on 16 vCPUs (AMD EPYC), summing to 37 min.", "r²SCAN+U search for the lowest filling of the orbitals, 2 runs (47 atoms, 9 k-points, spin-polarised, light settings): 18 s to 3.3 min each on 16 vCPUs (AMD EPYC).", "r²SCAN+U relaxation (47 atoms, 80 k-points, spin-polarised, 10 steps): 4.1 min on 16 vCPUs (AMD EPYC).", "r²SCAN+U single point, 45 runs (spin-polarised, light settings): from 64 s to 24 min (both of those: 47 atoms, 48 k-points) on 16 vCPUs, summing to 2.8 h.", "r²SCAN+U relaxation (47 atoms, 80 k-points, spin-polarised, 3 steps): 17 min on 16 vCPUs (AMD EPYC).", "r²SCAN+U single point with band energies, 2 runs (47 atoms, 192 k-points, spin-polarised): 99 s (bands at 5 k-points) and 2.9 min (bands at 112 k-points) on 16 vCPUs (AMD EPYC).", "Together these used 62 vCPU-hours."]}}